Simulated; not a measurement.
{"film": "amorphous Si₃N₄", "guest": "Ir", "method": "Plane-wave PAW DFT in our DFT code, at Γ, in fixed periodic cells with one added atom of the guest. Many starts were proposed by a learned potential, and r²SCAN found every structure here, with a cutoff of 330 eV, coarse grids and a held total spin. Energies are single points at those structures, with a free spin and the program's search for lower electronic states, in r²SCAN, r²SCAN+rVV10 and PBEsol at 570 eV, and in HSE06 and DD-PBE0 at 510 eV. (The cutoffs are smooth, and the program's warnings quote their upper ends, 10% higher.) Another method may prefer another site, spin or path than r²SCAN's. DD-PBE0 is PBE0 with 1/ε∞ of exact exchange, here 0.24. A full shell with a wide gap was tested for a magnetic state only in r²SCAN. There is no spin–orbit coupling, and no thermal or zero-point term. A cell's highest filled and lowest empty Kohn–Sham levels are given where they lie at the guest, shifted for its images, which can put them outside the gap.", "cells": "The film is modelled by 6 periodic cells, with no surface, which were chosen from 32 for a low energy, a wide gap and few dangling bonds. First learned NEP potentials quenched them from the melt at a median rate of about 20 K/ps and a chosen density, with springs against gas molecules, and the learned PET-MAD-S 1.6 annealed those. r²SCAN, in an earlier build of our DFT code, then aged each by keeping whichever of over 100 local disturbances lowered it, and r²SCAN+rVV10 relaxed it to zero stress. This record uses 4 of them.", "check_against_measurements": "We found no measured energy of solution or charge level to check these against. Ten ions' bonds in silica, two silicate glasses and As₂Se₃ were a mean of 3.7% from those in X-ray absorption, and mostly too long, which missed our mark of 3%. The measured ions have compensating charges nearby, which these lack, and six are in a glass of another composition.", "known_errors": "Cells scatter by a median 0.14 eV, and in 10 trials another seed's first search moved the stablest energy by a mean of 0.15 eV (each about 6% of a typical one), and at worst by 0.65 eV. In cells four times as large, 9 energies at charge +1 moved by a mean of 0.02 eV (about 1%), 16 at +2 by 0.10 eV (2%), and 10 at higher charges by 0.25 eV (5%), and at worst by 0.53 eV. About a tenth of charged sites have a potential that is centred away from the guest, and can be further off. VASP's r²SCAN, at the same structures, differed from 21 energies of solution by a mean of 0.04 eV (1.5%). A search twice as hard found a site over 0.1 eV lower for 16 of 81 charges, and ended that much higher for 3. Real films have rarer and deeper sites, and other defects, than a few small cells do, and their density may differ.", "film_alone": {"atoms_in_a_cell": {"N": 64, "Si": 48}, "density_g_per_cm3": 3.08, "r²SCAN_permittivity_at_Γ_as_a_median_of_three_cells": {"static": 8.44, "optical": 4.11}, "gap_at_Γ_eV": {"r²SCAN": 3.44, "r²SCAN+rVV10": 3.4, "PBEsol": 2.91, "HSE06": 4.31, "DD-PBE0": 4.98}, "flaws_summed_over_these_cells": {"N with 4 bonds": 14, "N with 2 bonds": 8, "Si with 5 bonds": 6}}, "definitions": "An energy of solution is that of moving one atom from its own crystal (fcc Ir, relaxed in each semilocal method on a dense mesh), or from the vacuum, to the lowest site found in a cell. Any electrons go to or from the middle of that method's gap. A real contact sets another Fermi level, and each eV higher adds the charge × 1 eV, so a negative energy needn't mean that the metal dissolves. A charge is the whole cell's, and needn't be the guest's oxidation state. Its images are corrected by Kumagai and Oba's scheme. Charges from −1 to +3 were tried. A learned potential relaxed over 100 starts in a cell, in its voids and its bonds, and at each charge r²SCAN relaxed the lowest few and some others. The guest replaces no atom, so a slow reaction with the film could end lower. A charge has values only if r²SCAN leaves no loose electron, hole or spin in the film in at least half of the cells, though the film's own bonds may take up or give a pair of electrons. A level under 0 or over the gap lies in a band. Two of the film's atoms count as bonded up to 0.33 Å over their covalent radii's sum, unless both are Si, Ge, B or P and they share two or more N, O or C neighbours. A bond is listed as broken or made only if their distance also changes by over 0.5 Å, and a metal's contacts with metals, Si or Ge aren't listed.", "stablest_charge_at_mid-gap": {"r²SCAN": "−1", "r²SCAN+rVV10": "−1", "PBEsol": "−1", "HSE06": "−1", "DD-PBE0": "−1"}, "its_mean_energy_of_solution_eV": {"from_its_crystal": {"r²SCAN": 1.77, "r²SCAN+rVV10": 1.76, "PBEsol": 1.9}, "from_the_free_atom": {"r²SCAN": -5.34, "r²SCAN+rVV10": -5.82, "PBEsol": -6.48, "HSE06": -4.75, "DD-PBE0": -4.75}}, "references'_moments_μB": {"the_free_atom": 3.0}, "mean_charge_levels_over_the_valence_edge_eV": {"r²SCAN": {"+3/+2": -0.03, "+2/+1": 0.17, "+1/−1": 1.17}, "r²SCAN+rVV10": {"+3/+2": -0.04, "+2/+1": 0.17, "+1/−1": 1.18}, "PBEsol": {"+3/+2": -0.01, "+2/+1": 0.1, "+1/−1": 1.05}, "HSE06": {"+3/+2": 0.71, "+2/+1": 0.71, "+1/−1": 1.77}, "DD-PBE0": {"+3/+2": 1.04, "+2/+1": 1.05, "+1/−1": 2.12}}, "methods_agree_on": {"the_stablest_charge": true, "the_sign_from_its_crystal": true, "the_sign_from_the_free_atom": true}, "by_charge": {"−1": {"mean_from_its_crystal_eV": {"r²SCAN": 1.77, "r²SCAN+rVV10": 1.76, "PBEsol": 1.9}, "mean_from_the_free_atom_eV": {"r²SCAN": -5.34, "r²SCAN+rVV10": -5.82, "PBEsol": -6.48, "HSE06": -4.75, "DD-PBE0": -4.75}, "r²SCAN_lowest_sites": {"cell 1": {"from_its_crystal_eV": 1.84, "charge_correction_in_that_eV": 0.22, "film's_bonds_changed": {"broken": {"Si–N": 5}, "made": {"Si–N": 4}}, "neighbours_Å": "N 2.16, Si 2.19, Si 2.24, N 2.29, N 2.43, N 2.44", "guest's_Bader_charge_e": -0.84, "cell's_moment_μB": 0, "highest_filled_level": {"over_the_film's_valence_edge_eV": 1.05, "share_on_the_guest": 0.39}}, "cell 2": {"from_its_crystal_eV": 1.46, "charge_correction_in_that_eV": 0.21, "film's_bonds_changed": {"broken": {"Si–N": 2}}, "neighbours_Å": "N 2.04, Si 2.18, N 2.23, N 2.23, Si 2.25, N 2.68", "guest's_Bader_charge_e": -0.93, "cell's_moment_μB": 0, "highest_filled_level": {"over_the_film's_valence_edge_eV": 1.13, "share_on_the_guest": 0.44}, "atoms_within_3.6_Å_of_the_guest_xyz": "N -1.28 1.49 0.52; Si -1.45 -1.59 -0.31; N 1.68 1.33 -0.60; N 0.30 -2.15 -0.50; Si -0.95 0.15 -2.04; Si 1.30 -1.40 -1.84; N 1.44 0.77 2.13; Si -2.31 0.93 1.69; N 0.37 -0.49 -3.00; N -2.12 -1.16 -1.88; Si -1.44 2.64 -0.69; Si 1.06 -2.83 0.95; N -1.36 1.82 -2.23; Si 1.45 2.89 -0.11; Si 3.14 0.56 -0.82; N 2.49 -1.88 1.12; Si 2.75 -0.31 1.83; N 0.05 -2.42 2.29; Si 0.21 0.70 3.35; N 3.00 -0.98 -1.60; N -1.49 0.59 3.16; N -2.39 -2.51 0.82"}, "cell 3": {"charge_correction_in_that_eV": 0.2, "film's_bonds_changed": {"broken": {"Si–N": 1}, "made": {"Si–N": 1}}, "neighbours_Å": "N 2.07, N 2.12, Si 2.22, N 2.32, Si 2.38", "guest's_Bader_charge_e": -0.83, "cell's_moment_μB": 0, "highest_filled_level": {"over_the_film's_valence_edge_eV": 1.26, "share_on_the_guest": 0.59}, "atoms_within_3.6_Å_of_the_guest_xyz": "N -0.30 -1.99 -0.51; N 0.64 1.82 0.88; Si -1.74 0.59 1.26; N 1.66 0.77 -1.43; Si 0.62 2.14 -0.82; Si -1.57 -1.93 0.59; Si 1.79 0.90 1.72; N 1.07 -0.22 2.83; N -2.81 -0.80 0.95; Si 1.01 -2.98 -0.07; N 3.05 0.13 0.82; Si 0.77 -1.90 2.62; N -0.86 -2.36 2.19; N 1.91 -2.38 1.34; N -2.58 2.04 0.76; N -0.81 2.94 -1.47; Si 3.31 0.57 -0.84; N -1.59 0.97 3.05; Si 1.78 0.36 -3.09"}, "cell 4": {"from_its_crystal_eV": 0.86, "charge_correction_in_that_eV": 0.05, "film's_bonds_changed": {"broken": {"Si–N": 5}, "made": {"Si–N": 3}}, "neighbours_Å": "N 2.04, N 2.08, Si 2.20, Si 2.25", "guest's_Bader_charge_e": -0.88, "cell's_moment_μB": 0, "highest_filled_level": {"over_the_film's_valence_edge_eV": 0.88, "share_on_the_guest": 0.63}, "atoms_within_3.6_Å_of_the_guest_xyz": "N 1.47 -1.25 0.66; N -1.35 1.30 -0.91; Si -1.01 -1.46 1.31; Si -1.41 -0.64 -1.64; N 2.05 1.70 1.09; Si 2.02 -1.98 -0.75; Si -2.27 2.01 0.34; N -1.81 1.58 1.99; N 1.97 -1.02 -2.26; Si 1.93 -1.12 2.28; N -0.71 0.10 -3.14; N -0.63 -2.20 -2.28; N -2.58 -1.89 0.74; N 2.26 1.73 -1.67; N 1.12 0.12 3.14; N -1.19 -1.09 3.00; Si -1.21 2.26 -2.34; N -0.56 -3.17 1.31; Si 0.47 -1.18 -3.25; Si 1.53 1.72 2.65"}}}, "0": {"mean_from_its_crystal_eV": {"r²SCAN": 2.33, "r²SCAN+rVV10": 2.29, "PBEsol": 2.44}, "mean_from_the_free_atom_eV": {"r²SCAN": -4.78, "r²SCAN+rVV10": -5.28, "PBEsol": -5.94, "HSE06": -4.29, "DD-PBE0": -4.3}, "r²SCAN_lowest_sites": {"cell 1": {"from_its_crystal_eV": 2.48, "film's_bonds_changed": {"broken": {"Si–N": 5}, "made": {"Si–N": 4}}, "neighbours_Å": "N 2.14, Si 2.26, N 2.29, Si 2.33, N 2.33, N 2.36", "guest's_Bader_charge_e": -0.44, "cell's_moment_μB": 1.0, "guest's_Hirshfeld_moment_μB": 0.54, "highest_filled_level": {"over_the_film's_valence_edge_eV": 0.22, "share_on_the_guest": 0.26}, "lowest_empty_level": {"over_the_film's_valence_edge_eV": 1.33, "share_on_the_guest": 0.48}, "atoms_within_3.6_Å_of_the_guest_xyz": "N -0.76 0.44 1.95; Si 2.11 0.26 0.76; N -1.63 -1.61 -0.11; Si 0.22 2.31 -0.26; N 0.91 -0.19 -2.14; N 0.81 -2.07 0.80; N -1.54 2.31 0.03; Si -2.09 1.39 1.46; Si -0.71 -2.74 0.81; N 1.98 0.16 2.48; Si 0.52 1.01 2.99; Si 2.51 -1.06 -1.76; N 3.17 -0.83 -0.16; N 2.74 1.80 0.39; N 1.27 2.49 -1.76; Si -3.27 -0.80 -0.15; Si -1.97 -2.09 -1.78; Si 0.87 1.37 -2.97; N -2.78 -0.60 -1.84; Si 0.54 -1.62 -3.12"}, "cell 2": {"from_its_crystal_eV": 2.16, "film's_bonds_changed": {"broken": {"Si–N": 2}}, "neighbours_Å": "N 1.92, N 2.19, Si 2.22, N 2.25, Si 2.29, N 2.64", "guest's_Bader_charge_e": -0.58, "cell's_moment_μB": 1.0, "guest's_Hirshfeld_moment_μB": 0.5, "highest_filled_level": {"over_the_film's_valence_edge_eV": 0.03, "share_on_the_guest": 0.36}, "lowest_empty_level": {"over_the_film's_valence_edge_eV": 1.11, "share_on_the_guest": 0.45}}, "cell 3": {"from_its_crystal_eV": 2.88, "film's_bonds_changed": "none", "guest's_Bader_charge_e": -0.22, "cell's_moment_μB": 1.0, "guest's_Hirshfeld_moment_μB": 0.74, "highest_filled_level": {"over_the_film's_valence_edge_eV": 1.03, "share_on_the_guest": 0.5}, "lowest_empty_level": {"over_the_film's_valence_edge_eV": 2.55, "share_on_the_guest": 0.62}, "atoms_within_3.6_Å_of_the_guest_xyz": "N 0.98 -0.64 1.71; N -1.23 0.23 -1.75; Si 0.15 1.45 -1.81; N 1.03 -1.49 -1.62; Si -0.61 -1.35 -2.10; Si -0.33 -0.85 2.73; Si -2.12 -1.98 0.23; N -2.85 -0.56 0.35; N 1.53 2.32 -1.50; N -1.09 -2.36 1.84; N -1.48 -2.54 -1.30; N -1.26 0.57 3.00; Si 1.96 -0.48 -2.69; N 0.84 0.65 -3.23; Si 1.83 -2.77 -0.77; N 2.75 1.97 0.67; Si 2.96 1.58 -0.98; Si 2.24 -1.76 2.06; N 2.90 -2.04 0.45"}, "cell 4": {"film's_bonds_changed": {"broken": {"Si–N": 6}, "made": {"Si–N": 3}}, "neighbours_Å": "N 1.97, N 2.01, Si 2.27, Si 2.32", "guest's_Bader_charge_e": -0.49, "cell's_moment_μB": 1.0, "guest's_Hirshfeld_moment_μB": 0.57, "lowest_empty_level": {"over_the_film's_valence_edge_eV": 0.64, "share_on_the_guest": 0.52}, "atoms_within_3.6_Å_of_the_guest_xyz": "N -1.21 1.36 -0.76; N 1.41 -1.28 0.66; Si -1.00 -1.49 1.39; Si -1.39 -0.81 -1.66; N 2.02 1.65 1.11; Si 2.05 -2.03 -0.73; Si -2.27 2.04 0.41; N -1.78 1.56 2.03; N -0.70 0.03 -3.09; N 2.00 -1.06 -2.22; Si 1.93 -1.15 2.30; N -0.57 -2.27 -2.23; N -2.54 -1.91 0.76; N 2.28 1.69 -1.63; N 1.13 0.09 3.17; Si -1.19 2.24 -2.28; N -1.18 -1.10 3.05; Si 0.52 -1.22 -3.23; N -0.54 -3.19 1.35; Si 1.54 1.70 2.69"}}}, "+1": {"mean_from_its_crystal_eV": {"r²SCAN": 2.87, "r²SCAN+rVV10": 2.79, "PBEsol": 2.7}, "mean_from_the_free_atom_eV": {"r²SCAN": -4.23, "r²SCAN+rVV10": -4.79, "PBEsol": -5.67, "HSE06": -4.0, "DD-PBE0": -4.0}, "r²SCAN_lowest_sites": {"cell 1": {"from_its_crystal_eV": 3.19, "charge_correction_in_that_eV": 0.13, "film's_bonds_changed": {"broken": {"Si–N": 3}, "made": {"Si–N": 3}}, "neighbours_Å": "N 2.06, N 2.08, N 2.19, N 2.25, Si 2.30, Si 2.58", "guest's_Bader_charge_e": 0.04, "cell's_moment_μB": 0, "highest_filled_level": {"over_the_film's_valence_edge_eV": -0.26, "share_on_the_guest": 0.42}, "atoms_within_3.6_Å_of_the_guest_xyz": "N -1.41 -1.06 1.06; N -1.90 0.27 -0.80; N 1.56 0.66 -1.39; N 1.27 -1.02 1.55; Si -0.94 -2.03 -0.53; Si 1.05 -0.91 -2.17; Si -0.33 -1.00 2.38; Si 2.23 0.57 1.65; Si -2.81 -0.11 0.66; N -0.44 -1.80 -2.25; N -1.03 2.64 1.12; N -0.47 0.61 3.10; N 2.36 -1.70 -1.35; Si 3.08 -0.19 -0.95; N 1.96 2.32 1.34; N -0.12 -3.38 0.38; Si -2.47 1.24 -2.07; Si 1.56 2.25 -2.15; Si -1.69 1.82 2.53; Si 0.48 3.10 1.71"}, "cell 2": {"from_its_crystal_eV": 2.62, "charge_correction_in_that_eV": 0.16, "film's_bonds_changed": {"broken": {"Si–N": 2}, "made": {"Si–N": 1}}, "neighbours_Å": "N 2.04, N 2.15, N 2.17, N 2.18, Si 2.22", "guest's_Bader_charge_e": 0.05, "cell's_moment_μB": 0, "highest_filled_level": {"over_the_film's_valence_edge_eV": 0.38, "share_on_the_guest": 0.43}, "lowest_empty_level": {"over_the_film's_valence_edge_eV": 2.93, "share_on_the_guest": 0.37}, "atoms_within_3.6_Å_of_the_guest_xyz": "N -0.21 -1.83 -0.88; N 0.81 1.98 0.17; N 1.63 -0.52 1.33; N -1.95 0.52 -0.83; Si -1.82 -0.84 0.95; Si 0.18 -1.37 -2.42; Si 0.57 -1.69 2.18; Si 1.84 1.27 2.01; N -1.07 -1.21 2.62; Si -0.38 2.81 1.22; N 1.91 -1.27 -2.14; Si 1.60 2.30 -1.40; N -0.64 0.02 -3.13; Si -0.88 -3.10 -0.10; Si -1.96 0.93 -2.46; N 0.29 1.97 2.63; Si -3.01 1.32 0.26; N -2.37 -2.39 0.38; N -2.06 2.59 0.85; N -3.13 0.07 1.41; N 1.70 1.25 -2.78"}, "cell 3": {"from_its_crystal_eV": 3.13, "charge_correction_in_that_eV": 0.21, "film's_bonds_changed": {"made": {"Si–N": 1}}, "neighbours_Å": "N 2.00, N 2.03, N 2.17, Si 2.40", "guest's_Bader_charge_e": 0.19, "cell's_moment_μB": 0, "highest_filled_level": {"over_the_film's_valence_edge_eV": 0.16, "share_on_the_guest": 0.52}, "lowest_empty_level": {"over_the_film's_valence_edge_eV": 1.99, "share_on_the_guest": 0.52}, "atoms_within_3.6_Å_of_the_guest_xyz": "N -0.28 -1.42 1.37; N 1.51 1.31 0.37; N 0.28 1.33 -1.69; Si 1.94 0.57 -1.29; Si -1.15 0.64 -2.25; Si 0.40 2.45 1.07; N -0.28 -2.26 -1.94; N 0.03 1.69 2.62; N 2.09 -0.99 -2.16; N -2.45 -0.49 -2.01; Si 0.97 -2.59 1.73; N 1.61 -2.85 0.11; Si -1.64 -1.61 2.35; Si 0.67 -1.33 -3.07; Si 2.76 -1.88 -0.78; N -0.95 3.28 0.35; N 3.42 -0.32 -0.17; Si 3.14 1.00 1.01"}, "cell 4": {"from_its_crystal_eV": 2.54, "charge_correction_in_that_eV": 0.19, "film's_bonds_changed": {"broken": {"Si–N": 2}, "made": {"Si–N": 1}}, "neighbours_Å": "N 2.02, N 2.24, N 2.25, Si 2.31, N 2.51", "guest's_Bader_charge_e": 0.13, "cell's_moment_μB": 2.0, "guest's_Hirshfeld_moment_μB": 1.25, "highest_filled_level": {"over_the_film's_valence_edge_eV": -0.16, "share_on_the_guest": 0.38}, "lowest_empty_level": {"over_the_film's_valence_edge_eV": 1.01, "share_on_the_guest": 0.63}, "atoms_within_3.6_Å_of_the_guest_xyz": "N 0.08 -1.11 1.68; N 0.21 1.17 -1.90; N 1.81 1.33 0.20; Si -2.05 1.06 0.09; N 1.08 -2.19 -0.56; N -1.38 1.75 1.54; Si 1.01 2.46 -0.89; Si 0.39 -2.62 0.98; Si 1.23 0.05 -2.85; Si 0.92 -0.56 3.07; N -2.18 2.24 -1.14; Si 2.19 1.82 1.81; Si 0.35 -2.73 -2.05; Si -1.29 1.90 -2.58; N 2.81 0.07 -2.13; Si 3.16 1.32 -1.02; N 2.37 0.35 2.67; N -0.05 3.59 -0.14; Si -0.36 3.23 1.53"}}}, "+2": {"mean_from_its_crystal_eV": {"r²SCAN": 4.42, "r²SCAN+rVV10": 4.32, "PBEsol": 4.06}, "mean_from_the_free_atom_eV": {"r²SCAN": -2.69, "r²SCAN+rVV10": -3.25, "PBEsol": -4.32, "HSE06": -2.56, "DD-PBE0": -2.56}, "r²SCAN_lowest_sites": {"cell 1": {"from_its_crystal_eV": 5.18, "charge_correction_in_that_eV": 0.67, "film's_bonds_changed": {"broken": {"Si–N": 3}, "made": {"Si–N": 3}}, "neighbours_Å": "N 1.96, N 2.04, N 2.19, N 2.24, Si 2.34", "guest's_Bader_charge_e": 0.33, "cell's_moment_μB": 1.0, "guest's_Hirshfeld_moment_μB": 0.45, "lowest_empty_level": {"over_the_film's_valence_edge_eV": -0.25, "share_on_the_guest": 0.4}, "atoms_within_3.6_Å_of_the_guest_xyz": "N -1.77 0.37 -0.76; N -1.36 -1.09 1.06; N 1.59 0.63 -1.36; N 1.32 -0.98 1.52; Si -0.86 -2.12 -0.51; Si -0.28 -1.01 2.39; Si 1.13 -0.93 -2.19; Si -2.77 -0.13 0.71; N -0.39 -1.80 -2.22; Si 2.37 0.57 1.71; N -0.96 2.62 1.15; N -0.41 0.59 3.11; N 2.40 -1.71 -1.33; Si 3.13 -0.21 -0.92; N 2.02 2.28 1.37; Si -2.41 1.25 -2.10; N -0.05 -3.42 0.41; Si 1.61 2.23 -2.13; Si -1.63 1.81 2.56; Si 0.55 3.08 1.73"}, "cell 2": {"from_its_crystal_eV": 4.06, "charge_correction_in_that_eV": 0.71, "film's_bonds_changed": {"broken": {"Si–N": 2}, "made": {"Si–N": 1}}, "neighbours_Å": "N 1.97, N 2.06, N 2.09, N 2.26, Si 2.26", "guest's_Bader_charge_e": 0.35, "cell's_moment_μB": 1.0, "guest's_Hirshfeld_moment_μB": 0.48, "highest_filled_level": {"over_the_film's_valence_edge_eV": -0.58, "share_on_the_guest": 0.24}, "lowest_empty_level": {"over_the_film's_valence_edge_eV": 0.28, "share_on_the_guest": 0.43}, "atoms_within_3.6_Å_of_the_guest_xyz": "N -0.13 -1.82 -0.76; N -1.82 0.56 -0.77; N 0.78 1.93 0.13; N 1.67 -0.58 1.41; Si -1.73 -0.93 1.12; Si 0.29 -1.41 -2.35; Si 0.68 -1.78 2.31; Si -0.30 2.76 1.28; N -0.54 -0.03 -3.05; Si 1.68 2.27 -1.36; N -0.95 -1.27 2.70; Si 1.94 1.17 2.17; N 2.00 -1.33 -2.04; Si -1.87 0.91 -2.42; Si -2.93 1.28 0.36; Si -0.78 -3.17 0.00; N 0.40 1.92 2.68; N -1.99 2.53 0.97; N -2.27 -2.44 0.45; N -3.04 0.00 1.49; N 1.79 1.20 -2.72"}, "cell 3": {"from_its_crystal_eV": 4.57, "charge_correction_in_that_eV": 0.81, "film's_bonds_changed": {"made": {"Si–N": 1}}, "neighbours_Å": "N 1.95, N 2.02, N 2.11, Si 2.44", "guest's_Bader_charge_e": 0.55, "cell's_moment_μB": 1.0, "guest's_Hirshfeld_moment_μB": 0.62, "highest_filled_level": {"over_the_film's_valence_edge_eV": -0.96, "share_on_the_guest": 0.36}, "lowest_empty_level": {"over_the_film's_valence_edge_eV": 0.16, "share_on_the_guest": 0.57}, "atoms_within_3.6_Å_of_the_guest_xyz": "N -0.28 -1.41 1.31; N 1.49 1.34 0.28; N 0.15 1.23 -1.71; Si 1.97 0.55 -1.33; Si 0.38 2.51 1.00; Si -1.25 0.72 -2.49; N -0.32 -2.21 -2.00; N -0.01 1.69 2.51; N 2.04 -0.99 -2.22; Si 0.96 -2.61 1.67; Si -1.69 -1.60 2.27; N 1.56 -2.86 0.03; N -2.46 -0.43 -2.09; N 3.37 -0.30 -0.26; Si 2.72 -1.89 -0.86; Si 3.15 1.03 0.95; N -0.99 3.29 0.27; Si 0.63 -1.31 -3.16"}, "cell 4": {"from_its_crystal_eV": 3.86, "charge_correction_in_that_eV": 0.74, "film's_bonds_changed": {"broken": {"Si–N": 3}, "made": {"Si–N": 1}}, "neighbours_Å": "N 2.04, N 2.07, N 2.12, N 2.13, Si 2.26", "guest's_Bader_charge_e": 0.4, "cell's_moment_μB": 1.0, "guest's_Hirshfeld_moment_μB": 0.58, "highest_filled_level": {"over_the_film's_valence_edge_eV": -0.6, "share_on_the_guest": 0.38}, "lowest_empty_level": {"over_the_film's_valence_edge_eV": 0.5, "share_on_the_guest": 0.52}, "atoms_within_3.6_Å_of_the_guest_xyz": "N -1.47 -0.44 1.35; N 0.39 2.00 -0.35; N 0.97 -1.69 0.84; N 0.56 0.12 -2.05; Si 1.40 -0.38 1.73; Si 1.39 1.56 -1.82; N -1.15 -2.46 -0.68; Si -2.29 -1.60 0.36; Si 0.56 -2.74 -0.36; Si -1.29 2.45 -0.71; N -2.21 1.26 -1.50; Si -1.30 0.00 2.98; N 0.47 0.00 3.29; Si 1.08 2.99 1.04; Si 1.45 -1.09 -2.87; N 1.35 -2.53 -1.89; N -2.00 2.76 0.76; Si -1.86 0.48 -3.02; N 3.00 1.42 -1.35"}}}, "+3": {"mean_from_its_crystal_eV": {"r²SCAN": 6.17, "r²SCAN+rVV10": 6.06, "PBEsol": 5.52}, "mean_from_the_free_atom_eV": {"r²SCAN": -0.94, "r²SCAN+rVV10": -1.52, "PBEsol": -2.85, "HSE06": -1.11, "DD-PBE0": -1.11}, "r²SCAN_lowest_sites": {"cell 1": {"from_its_crystal_eV": 7.65, "charge_correction_in_that_eV": 1.24, "film's_bonds_changed": {"broken": {"Si–N": 1}, "made": {"Si–N": 1}}, "neighbours_Å": "N 1.92, N 2.06, N 2.07, N 2.39, Si 2.43", "guest's_Bader_charge_e": 0.59, "cell's_moment_μB": 0.0, "guest's_Hirshfeld_moment_μB": 0.68, "atoms_within_3.6_Å_of_the_guest_xyz": "N 1.04 0.90 -1.35; N -1.70 -0.32 -1.12; N 1.86 0.31 0.87; N -1.06 -1.84 1.10; Si -1.19 -2.03 -0.63; Si 1.08 0.71 2.40; Si 2.35 1.46 -0.43; Si -2.89 0.62 -0.26; N -0.34 1.66 2.50; Si 0.70 0.41 -2.92; N 0.27 -2.81 -1.12; N -2.76 0.21 1.37; Si 0.40 -2.28 2.06; Si 2.83 -1.15 1.19; N 0.81 -0.91 3.05; Si -1.59 -0.25 -2.88; N 1.82 -2.52 1.15; N -0.15 -1.13 -3.17; Si -1.88 0.86 2.68; N -0.90 1.35 -3.08; Si -2.44 -1.34 2.13; Si -1.45 2.68 -1.81"}, "cell 2": {"from_its_crystal_eV": 5.69, "charge_correction_in_that_eV": 1.48, "film's_bonds_changed": {"broken": {"Si–N": 5}, "made": {"Si–N": 5}}, "neighbours_Å": "N 1.89, N 1.94, N 1.98, N 2.45", "guest's_Bader_charge_e": 0.87, "cell's_moment_μB": 0, "highest_filled_level": {"over_the_film's_valence_edge_eV": -1.05, "share_on_the_guest": 0.52}, "lowest_empty_level": {"over_the_film's_valence_edge_eV": -0.02, "share_on_the_guest": 0.43}, "atoms_within_3.6_Å_of_the_guest_xyz": "N -1.73 0.41 -0.65; N -0.03 -1.90 -0.41; N 0.73 1.84 0.16; N 1.78 -0.72 1.52; Si 0.48 -1.45 -1.95; Si -0.28 2.58 1.43; Si 1.67 2.11 -1.31; Si -2.84 0.83 0.63; Si -1.91 0.81 -2.30; N -0.66 -0.35 -3.01; N -0.79 -1.27 2.72; Si 0.74 -1.89 2.40; N 2.17 -1.46 -1.78; N -1.96 2.18 1.23; Si 2.03 0.95 2.34; N 1.72 0.97 -2.64; N 0.49 1.76 2.78; Si -0.72 -3.32 0.11; N -3.07 -0.53 1.66"}, "cell 3": {"from_its_crystal_eV": 6.58, "charge_correction_in_that_eV": 1.55, "film's_bonds_changed": {"broken": {"Si–N": 1}, "made": {"Si–N": 1}}, "neighbours_Å": "N 2.08, N 2.09, N 2.12, N 2.14, N 2.16", "guest's_Bader_charge_e": 0.98, "cell's_moment_μB": 0, "lowest_empty_level": {"over_the_film's_valence_edge_eV": 0.06, "share_on_the_guest": 0.5}}, "cell 4": {"from_its_crystal_eV": 4.75, "charge_correction_in_that_eV": 1.61, "film's_bonds_changed": {"broken": {"Si–N": 1}, "made": {"Si–N": 1}}, "neighbours_Å": "N 2.05, N 2.10, N 2.11, N 2.16, N 2.22, N 2.30", "guest's_Bader_charge_e": 1.04, "cell's_moment_μB": 0, "highest_filled_level": {"over_the_film's_valence_edge_eV": -1.21, "share_on_the_guest": 0.47}, "lowest_empty_level": {"over_the_film's_valence_edge_eV": 1.5, "share_on_the_guest": 0.48}, "atoms_within_3.6_Å_of_the_guest_xyz": "N 1.36 -1.19 0.98; N 0.84 0.31 -1.90; N -1.15 -0.32 1.74; N 0.83 1.99 0.07; N -0.68 -2.09 -0.35; N -1.62 1.24 -1.08; Si -1.96 -1.43 0.75; Si -0.80 2.55 -0.34; Si 1.04 -2.51 -0.01; Si 1.77 1.68 -1.48; Si -1.30 0.61 -2.70; Si 1.93 -0.85 2.47; N -3.15 -0.87 -0.33; Si 1.84 -0.94 -2.57; N 1.77 -2.35 -1.57; Si -0.89 0.19 3.30; Si -3.32 0.82 -0.36; N -1.20 -1.14 -3.02; N -1.58 2.89 1.08; Si -1.16 -2.63 -1.97"}}}}, "doubts": ["Some of these results are doubtful; see the notes after them."], "notes_on_the_results": {"doubts": ["No lower charge than the stablest was tried.", "At charge −1 in cell 1, the guest binds to or undoes a flaw of the cell's own (N with 2 bonds, N with 4 bonds, Si with 5 bonds), which may hold some of the charge, and may be rarer in a real film.", "At charge −1 in cell 2, the guest binds to or undoes a flaw of the cell's own (N with 2 bonds, N with 4 bonds), which may hold some of the charge, and may be rarer in a real film.", "At charge −1 in cell 3, the guest binds to or undoes a flaw of the cell's own (N with 2 bonds), which may hold some of the charge, and may be rarer in a real film.", "At charge −1 in cell 4, the guest binds to or undoes a flaw of the cell's own (N with 4 bonds, Si with 5 bonds), which may hold some of the charge, and may be rarer in a real film.", "At charge −1 in cell 4, the film ends 0.29 eV lower in r²SCAN once the guest is taken out again, and that gain isn't counted.", "At charge −1, the cells' sites rank quite differently in PBEsol than in r²SCAN, so the mean there is probably too high, and its levels unsure.", "At charge 0 in cell 1, the guest binds to or undoes a flaw of the cell's own (N with 2 bonds, N with 4 bonds, Si with 5 bonds), which may hold some of the charge, and may be rarer in a real film.", "At charge 0 in cell 2, the guest binds to or undoes a flaw of the cell's own (N with 2 bonds, N with 4 bonds), which may hold some of the charge, and may be rarer in a real film.", "At charge 0 in cell 3, the guest binds to or undoes a flaw of the cell's own (N with 2 bonds), which may hold some of the charge, and may be rarer in a real film.", "At charge 0 in cell 4, the guest binds to or undoes a flaw of the cell's own (N with 4 bonds, Si with 5 bonds), which may hold some of the charge, and may be rarer in a real film.", "At charge 0 in cell 4, the film ends 0.29 eV lower in r²SCAN once the guest is taken out again, and that gain isn't counted.", "At charge +1 in cell 1, the guest binds to or undoes a flaw of the cell's own (N with 2 bonds, N with 4 bonds), which may hold some of the charge, and may be rarer in a real film.", "At charge +1 in cell 2, the guest binds to or undoes a flaw of the cell's own (Si with 5 bonds), which may hold some of the charge, and may be rarer in a real film.", "At charge +1 in cell 3, the guest binds to or undoes a flaw of the cell's own (N with 2 bonds), which may hold some of the charge, and may be rarer in a real film.", "At charge +1 in cell 4, the guest binds to or undoes a flaw of the cell's own (N with 2 bonds, N with 4 bonds), which may hold some of the charge, and may be rarer in a real film.", "At charge +1, the cells' sites rank quite differently in PBEsol than in r²SCAN, so the mean there is probably too high, and its levels unsure.", "At charge +2 in cell 1, the guest binds to or undoes a flaw of the cell's own (N with 2 bonds, N with 4 bonds), which may hold some of the charge, and may be rarer in a real film.", "At charge +2 in cell 2, the guest binds to or undoes a flaw of the cell's own (Si with 5 bonds), which may hold some of the charge, and may be rarer in a real film.", "At charge +2 in cell 3, the guest binds to or undoes a flaw of the cell's own (N with 2 bonds, N with 4 bonds, Si with 5 bonds), which may hold some of the charge, and may be rarer in a real film.", "At charge +2 in cell 4, the guest binds to or undoes a flaw of the cell's own (N with 2 bonds, N with 4 bonds, Si with 5 bonds), which may hold some of the charge, and may be rarer in a real film.", "At charge +3 in cell 1, in r²SCAN, r²SCAN+rVV10, PBEsol, HSE06 and DD-PBE0, a hole lies in the film, or in a new bond between its anions.", "At charge +3 in cell 1, the state in r²SCAN, r²SCAN+rVV10, PBEsol, HSE06 and DD-PBE0 has a moment of about 0 μB, but the structure was found with 2.", "At charge +3 in cell 1, the program questions the state or energy in r²SCAN, r²SCAN+rVV10 and PBEsol (cancelled_moments).", "At charge +3 in cell 1, the guest binds to or undoes a flaw of the cell's own (N with 2 bonds), which may hold some of the charge, and may be rarer in a real film.", "At charge +3 in cell 2, the guest binds to or undoes a flaw of the cell's own (N with 2 bonds, Si with 5 bonds), which may hold some of the charge, and may be rarer in a real film.", "At charge +3 in cell 3, the guest binds to or undoes a flaw of the cell's own (N with 2 bonds), which may hold some of the charge, and may be rarer in a real film.", "At charge +3 in cell 4, the guest binds to or undoes a flaw of the cell's own (N with 2 bonds, Si with 5 bonds), which may hold some of the charge, and may be rarer in a real film."]}, "run_times": ["the guest's starting places, by geometry alone, 4 runs: 11 to 14 s each on 4 vCPUs (AMD EPYC).", "relaxations with a learned potential, and not DFT, 40 runs (113 atoms): 3 to 30 s each on one shared H100.", "relaxations at each charge, in r²SCAN at the searches' cutoff, in our DFT code, 4 runs (113 atoms): 147 to 225 s each on one H200.", "single points in r²SCAN, then r²SCAN+rVV10, then PBEsol, with the search for lower states, in our DFT code, 24 runs (112 to 113 atoms): 47 to 358 s each on 8 vCPUs (AMD EPYC, Intel Xeon).", "single points in HSE06, then DD-PBE0, with the search for lower states, in our DFT code, 24 runs (112 to 113 atoms): 13 to 44 s each on one H200.", "relaxations at each charge, in r²SCAN at the searches' cutoff, in our DFT code, 2 runs (113 atoms): 1,166 to 1,167 s each on 4 vCPUs (AMD EPYC).", "relaxations of the film with the guest taken out, in r²SCAN at the searches' cutoff, in our DFT code, 4 runs (112 atoms): 306 to 448 s each on 4 vCPUs (AMD EPYC).", "single points in r²SCAN, with the search for lower states, in our DFT code, 4 runs (112 atoms): 38 to 188 s each on 8 vCPUs (AMD EPYC).", "the free atom in r²SCAN, in our DFT code (1 atoms): 272 s on 8 vCPUs (AMD EPYC).", "the free atom in r²SCAN+rVV10, in our DFT code (1 atoms): 353 s on 8 vCPUs (AMD EPYC).", "the free atom in PBEsol, in our DFT code (1 atoms): 389 s on 8 vCPUs (AMD EPYC).", "the free atom in HSE06, in our DFT code (1 atoms): 138 s on 8 vCPUs (AMD EPYC).", "the free atom in DD-PBE0, in our DFT code (1 atoms): 143 s on 8 vCPUs (AMD EPYC).", "the guest's own crystal, relaxed in r²SCAN, in our DFT code (1 atoms): 13 s on 8 vCPUs (AMD EPYC).", "the guest's own crystal, relaxed in r²SCAN+rVV10, in our DFT code (1 atoms): 15 s on 8 vCPUs (AMD EPYC).", "the guest's own crystal, relaxed in PBEsol, in our DFT code (1 atoms): 10 s on 8 vCPUs (AMD EPYC)."]}